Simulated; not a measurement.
{"formula": "KCdZnCl5", "space_group": "C2/c", "property": "refractive index and optical absorption", "method": {"name": "r²SCAN+rVV10 by independent particles, moved to HSE06's gap, without excitons, local fields, phonons or spin–orbit coupling", "program": "dft", "known_error": "In our tests on 54 crystals with direct gaps over 1.2 eV, it missed the refractive index measured below the gap by 3% on average, while Abbe numbers were about a quarter too high, and absorption near the edge was often only half the measured."}, "notes": ["The onsets rest on HSE06's gap, which is too narrow in such halides, and leave out excitons, which lower a real edge and so take back part of that error. In our tests on five, that gap lay from 1.5 eV under the measured edge of absorption to 0.3 above it.", "The remaining notes are on the crystal's structure and ground state.", "The gap of a halide in r²SCAN+rVV10 is typically 25 to 35% too narrow, by our tests."], "structure": {"cell": {"a": 8.601, "b": 11.586, "c": 9.144, "beta": 112.27}, "sites": [["K", "4e", 0, 0.3518, 0.25], ["Cd", "4a", 0, 0, 0], ["Zn", "4e", 0, 0.6852, 0.25], ["Cl", "4e", 0, 0.0875, 0.25], ["Cl", "8f", 0.1237, 0.2068, 0.6192], ["Cl", "8f", 0.1805, 0.4286, 0.9443]], "relaxed_in": "r²SCAN+rVV10", "starting_structure": "a calculated one from the Alexandria database"}, "values": {"refractive_index_at_long_wavelengths": 1.73, "electronic_permittivity": 2.98, "refractive_index_at_589_nm": 1.75, "refractive_index_at_589_nm_by_polarisation": {"nearly perpendicular to the bc plane": 1.74, "along b": 1.75, "at 8° from c": 1.77}, "birefringence_at_long_wavelengths": 0.026, "birefringence_at_589_nm": 0.029, "abbe_number": 38, "onset_of_direct_absorption_at_1_per_μm_eV": 5.15, "onset_above_band_gap_eV": 0.24, "onset_of_direct_absorption_at_10_per_μm_eV": 5.68, "direct_absorption_at_589_nm_per_μm": 0, "efficiency_of_an_ideal_solar_cell_0.5_μm_thick_by_direct_absorption_percent": 0.0}, "ground_state": {"method": "r²SCAN+rVV10", "program": "dft", "energy_above_hull_meV_per_atom": 13, "magnetic_order": "none"}, "notes_on_the_results": {"notes": ["Every transition is moved up by 0.81 eV, which makes the least direct gap 4.96 eV, as in HSE06. The band gap in HSE06 is 4.91 eV, and without phonons nothing is absorbed between the two.", "The transition across r²SCAN+rVV10's least direct gap, at Γ, is forbidden or nearly so: its Kane energy 2|p|²/m is under 0.01 eV. The first transition at that point whose mean Kane energy is 1 eV or more lies 0.16 eV higher.", "Some polarisation reaches 1 per μm at 5.11 eV, and at 5.24 eV all of them do, a spread of 0.13 eV. The first polarisation lies at 53° from a and the last along b, 90° apart.", "Up to 12 eV, the mean ε₂, smoothed by 0.1 eV, has peaks of 2.9 at 7.7 eV, 4.1 at 9.4 eV and 4.3 at 10.5 eV."]}, "run_times": {"this_property": ["HSE06 single point with band energies (16 atoms, 18 k-points, bands at 5 k-points): 35 s on 16 vCPUs (Intel Xeon).", "r²SCAN+rVV10 single point with independent-particle optics (16 atoms, 45 k-points, 152 bands, k·p interpolation between the k-points): 2.6 min on 4 vCPUs (Intel Xeon).", "r²SCAN+rVV10 single point with independent-particle optics (16 atoms, 45 k-points, 1 k-point for the optics, 38 empty bands): 78 s on 4 vCPUs (Intel Xeon).", "Together these used 25 vCPU-minutes."]}}